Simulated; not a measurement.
{"subject": "Diffusion of one Cu adatom on Rh(111) under 3% of biaxial compression", "series": ["Adatoms on Rh(111) under 3% of biaxial compression, in which the adatom changes", "Cu adatoms on Rh(111), under strain, in which the biaxial strain changes"], "substrate": "The cell has Rh₆₄ and one adatom, in 10.37 × 10.37 Å at 60°, and is 22.1 Å high. It was cut from the fcc crystal (a = 3.780 Å in PBEsol), with close-packed rows along x, and its lowest 32 atoms are held. The clean slab was relaxed in each semilocal method, also from one random shake, which found nothing lower by over 0.02 eV. No other reconstruction was tried, whatever the real face does.", "method": {"PBEsol": "Plane-wave PAW in the DFT code, with a cutoff of 420 eV (the middle of a smooth one), 3 × 3 k-points centred on Γ, Gaussian smearing of 0.15 eV extrapolated to zero, and a dipole correction. Sites and saddles were run without spin, unless a test of each found a lower magnetic state. Each site and saddle is converged to 0.03 eV/Å on DFT's own forces, and each saddle's DFT curvature along its path is negative or nearly zero, unless a doubt says otherwise. Forces had an SCF tolerance of 1e-6 eV an atom, which is looser than the default. Each energy had the default, and the program's search for lower electronic states. In a magnetic slab that search keeps the order of the slab's moments.", "r²SCAN+rVV10": "Converged in the same way at its own lattice constant (+0.2%), with a cutoff of 450 eV. Its points began at PBEsol's, and it had no search of its own for other sites or paths.", "RPBE": "Converged in the same way at its own lattice constant (+1.9%), with a cutoff of 420 eV. Its points began at PBEsol's, and it had no search of its own for other sites or paths.", "search": "The learned potential PET-MAD-S v1.6.0 and then PET-OMAD-S v1.0.0, corrected to this case's 9 PBEsol points, proposed the structures. From 6 unlike places it found 2 sites and traced 1 path between sites, and 4 exchanges with one surface atom, of which DFT followed the lowest if it came within about 0.6 eV of the hops. Every energy here is DFT's, but which sites a saddle joins, and the stability of each point in other directions, rest on that corrected potential. An exchange that DFT didn't follow can still end far below the adatom's lowest site.", "left_out": "The energies have no zero-point or thermal part, and no spin–orbit coupling. The cell is neutral, and the surface has no defects but those named."}, "known_errors": ["No measurement on a strained, capped, alloyed or partly covered metal was compared. Against 87 measured barriers on flat faces, mostly of metals, r²SCAN+rVV10's median error is 26% (0.08 eV), more often too high than too low, which misses our mark of 20%. Between cases that share an adatom or a substrate and differ by over 0.1 eV, it has the right order in 169 of 186 pairs, with a mean error of 47% of the mean difference. The measurements have errors too, and those of different laboratories sometimes differ severalfold. On the 67 that all three have, the median errors are 25% in r²SCAN+rVV10, 26% in PBEsol and 19% in RPBE.", "Against 26 measured adsorption energies of metal atoms, nearly all on metals, r²SCAN+rVV10's median error is 26% (0.53 eV; always guessing the measured median gives 15%), and it binds too strongly in 21. That misses our mark of 10%.", "A harder search from other starts, begun on another potential, was made for 24 random cases of this sort. It changed none of 31 barriers by over 0.03 eV, and 2 more had a value in only one of the searches. Rearranged structures are only met by chance, and it met one over 0.1 eV below the usual search's lowest in 1 of those cases. In one its lowest site was 1.6 eV (20%) higher.", "In 15 random cases on flat metals, two more layers with a finer k-mesh and more vacuum changed barriers by a mean of 0.01 eV (2% of their mean size) and at most 0.03 eV, and adsorption energies by a mean of 0.04 eV (1% or less of their mean size) and at most 0.14 eV. In 1 case the larger cell gave no barrier. In one more the two cells' lowest sites were unlike structures, 2.8 eV apart.", "In 11 random cases on flat metals, a wider cell changed barriers by a mean of 0.01 eV (3% of their mean size) and at most 0.07 eV, and adsorption energies by a mean of 0.04 eV (1% of their mean size) and at most 0.11 eV. In one more the two cells' lowest sites were unlike structures, 1.1 eV apart."], "meanings": "An adsorption energy is from the clean slab and the free atom, and is negative where the atom binds. A barrier for hopping is the highest saddle on the lowest route that was found from the adatom's lowest site to a copy of it, less that site's energy. A structure counts as rearranged, and not as a site, if an atom of the slab has left its place, or if the adatom lies over 2 Å below where it would touch the slab from above (by covalent radii).", "doubts": ["Some of these results are doubtful; see the notes after them."], "energies_eV": {"barrier for hopping, in the easiest direction": {"PBEsol": 0.111, "r²SCAN+rVV10": 0.11, "RPBE": 0.092}, "adsorption energy": {"PBEsol": -3.364, "r²SCAN+rVV10": -3.417, "RPBE": -2.56}}, "agreement_between_methods": ["The barrier for hopping spans 0.019 eV among these 3 methods, or 18% of their mean size.", "The adsorption energy spans 0.857 eV among these 3 methods, or 28% of their mean size.", "They agree on the sign of each energy that more than one of them gives."], "rates_per_second": {"about": "At 25, 100, 250 and 400 °C, for crossing one copy of that saddle from the site that its barrier counts from, by transition-state theory with no tunnelling or recrossing. Every method takes PBEsol's prefactors, which treat the adatom alone, on a held slab, as a quantum harmonic oscillator. The prefactors haven't been checked against measurements, and an error of 0.1 eV in a barrier changes a rate 49-fold at 25 °C and 5.6-fold at 400 °C.", "hopping, in the easiest direction": {"prefactor": "2.0e12, 2.0e12, 2.0e12, 2.0e12 (from vibrations of 2.6, 2.6 and 6.1 THz at the site, and 3.4 and 6.2 THz across the saddle)", "note": "The barrier is under 3 kT from 100 °C in RPBE, and from 250 °C in PBEsol and r²SCAN+rVV10. The motion is then no longer by separate hops, and the rate is only a scale.", "PBEsol": "2.6e10, 6.2e10, 1.7e11, 2.9e11", "r²SCAN+rVV10": "2.7e10, 6.4e10, 1.7e11, 3.0e11", "RPBE": "5.5e10, 1.1e11, 2.6e11, 4.0e11", "fastest_over_slowest": "2.1, 1.8, 1.5, 1.4"}}, "routes_in_PBEsol": {"barrier for hopping, in the easiest direction": "Routes of this height span the whole plane. On the corrected potential one of them has 2 moves, of 1.5 and 1.5 Å, and advances by (-1.3, -2.2) Å."}, "sites_and_saddles_in_PBEsol": {"lowest site": {"place": "an fcc hollow (above no atom of the second layer)", "nearest_neighbours_A": "3 Rh at 2.47", "height_over_the_clean_slab's_outermost_atom_A": 1.95, "most_displaced_atom_of_the_slab": "Rh, by 0.03 Å", "adatom's_Bader_charge_e": 0.2, "adatom's_Hirshfeld_moment_muB": 0.0, "change_in_the_work_function_eV": -0.51, "atoms_around_the_adatom_A": "Cu 0.00 0.00 0.00; Rh 1.32 -0.76 -1.94; Rh 0.00 1.52 -1.94; Rh -1.32 -0.76 -1.94; Rh 2.59 1.50 -1.95; Rh 0.00 -3.00 -1.95; Rh -2.60 1.50 -1.94"}, "saddle of the hop": {"energy_over_the_lowest_site_eV": 0.111, "place": "a bridge", "nearest_neighbours_A": "2 Rh at 2.40", "height_over_the_clean_slab's_outermost_atom_A": 1.97, "most_displaced_atom_of_the_slab": "Rh, by 0.05 Å", "adatom's_Bader_charge_e": 0.2, "adatom's_Hirshfeld_moment_muB": 0.0, "change_in_the_work_function_eV": -0.52, "adatom's_rough_share_of_the_motion_along_the_path": 0.98, "atoms_around_the_adatom_A": "Cu 0.00 0.00 0.00; Rh -0.64 -1.18 -1.99; Rh 0.70 1.14 -1.99; Rh -1.90 1.10 -1.92; Rh 1.97 -1.13 -1.93; Rh -3.22 -1.14 -1.97; Rh -0.62 3.36 -1.97; Rh 0.68 -3.39 -1.97; Rh 3.28 1.11 -1.97"}, "other site 1": {"energy_over_the_lowest_site_eV": 0.028, "place": "an hcp hollow (above an atom of the second layer)", "nearest_neighbours_A": "3 Rh at 2.47", "height_over_the_clean_slab's_outermost_atom_A": 1.96, "most_displaced_atom_of_the_slab": "Rh, by 0.03 Å", "adatom's_Bader_charge_e": 0.2, "adatom's_Hirshfeld_moment_muB": 0.0, "change_in_the_work_function_eV": -0.51, "atoms_around_the_adatom_A": "Cu 0.00 0.00 0.00; Rh -1.32 0.76 -1.95; Rh 1.32 0.76 -1.95; Rh 0.00 -1.52 -1.95; Rh 0.00 3.00 -1.95; Rh -2.59 -1.50 -1.95; Rh 2.60 -1.50 -1.95; Rh 0.00 0.00 -4.15"}}, "clean_surface": {"work_function_eV": {"PBEsol": 5.37, "r²SCAN+rVV10": 5.32, "RPBE": 5.04}, "top_layer's_d_band_centre_from_the_Fermi_level_eV": {"PBEsol": {"Rh": -2.06}}, "largest_Hirshfeld_moment_of_an_atom_muB": {"PBEsol": 0.0, "r²SCAN+rVV10": 0.25, "RPBE": 0.0}}, "free_atom": {"moment_muB": {"PBEsol": 1.0, "r²SCAN+rVV10": 1.0, "RPBE": 1.0}}, "notes_on_the_results": {"doubts": ["The clean slab is magnetic in r²SCAN+rVV10 (up to 0.25 μB on an atom), but not in PBEsol and RPBE. That magnetism may be an error of the functional, which its values then carry."]}, "run_times": ["r²SCAN+rVV10 relaxation of a bulk metal in the DFT code (1 atoms): 9 s on 8 vCPUs (AMD EPYC).", "r²SCAN+rVV10 relaxation of a clean slab (64 atoms): 1,235 s on 16 vCPUs (AMD EPYC).", "PBEsol relaxation of a bulk metal in the DFT code (1 atoms): 8 s on 8 vCPUs (AMD EPYC).", "PBEsol relaxation of a clean slab, 2 runs (64 atoms): 168 to 600 s each on 16 vCPUs (Intel Xeon).", "search for sites and paths on the learned potential PET-MAD-S v1.6.0 (65 atoms): 243 s on 8 vCPUs (AMD EPYC).", "PBEsol single points that steer the search in the DFT code, 2 runs (65 atoms): 27 to 148 s each on 16 vCPUs (AMD EPYC, Intel Xeon).", "search for sites and paths on the learned potential PET-OMAD-S v1.0.0, corrected to the DFT points so far, 3 runs (65 atoms): 77 to 188 s each on 8 vCPUs (AMD EPYC).", "PBEsol points that settle a minimum, and its search for lower states, in the DFT code, 2 runs (65 atoms): 240 to 346 s each on 16 vCPUs (AMD EPYC, Intel Xeon).", "PBEsol points that settle a saddle, and its search for lower states, in the DFT code (65 atoms): 359 s on 16 vCPUs (Intel Xeon 6975P-C).", "PBEsol single point of a clean slab, with the search for lower states, in the DFT code (64 atoms): 318 s on 16 vCPUs (AMD EPYC).", "PBEsol states of a free atom in the DFT code (1 atoms): 11 s on 8 vCPUs (AMD EPYC).", "PBEsol single points for the adatom's vibrations in the DFT code, 2 runs (65 atoms): 188 to 314 s each on 16 vCPUs (Intel Xeon, Intel Xeon 6975P-C).", "r²SCAN+rVV10 single point of a clean slab, with the search for lower states, in the DFT code (64 atoms): 575 s on 16 vCPUs (Intel Xeon).", "r²SCAN+rVV10 states of a free atom in the DFT code (1 atoms): 31 s on 8 vCPUs (AMD EPYC).", "r²SCAN+rVV10 points that settle a minimum, and its search for lower states, in the DFT code, 2 runs (65 atoms): 300 to 338 s each on 16 vCPUs (AMD EPYC).", "r²SCAN+rVV10 points that settle a saddle, and its search for lower states, in the DFT code (65 atoms): 1,152 s on 16 vCPUs (AMD EPYC 9755).", "RPBE relaxation of a bulk metal in the DFT code (1 atoms): 8 s on 8 vCPUs (AMD EPYC).", "RPBE relaxation of a clean slab, 2 runs (64 atoms): 70 to 372 s each on 16 vCPUs (AMD EPYC, Intel Xeon).", "RPBE single point of a clean slab, with the search for lower states, in the DFT code (64 atoms): 419 s on 16 vCPUs (Intel Xeon).", "RPBE states of a free atom in the DFT code (1 atoms): 11 s on 8 vCPUs (AMD EPYC).", "RPBE points that settle a minimum, and its search for lower states, in the DFT code, 2 runs (65 atoms): 263 to 447 s each on 16 vCPUs (AMD EPYC 9755, Intel Xeon).", "RPBE points that settle a saddle, and its search for lower states, in the DFT code (65 atoms): 424 s on 16 vCPUs (Intel Xeon 6975P-C)."]}